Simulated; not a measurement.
{"material": "amorphous SiO₂/largely crystalline HfO₂ with an oxide layer of 75% Zr and 25% Nd", "family": "dipole layers between amorphous silica and largely crystalline hafnia", "design": {"dopant": "Zr", "codopant": "Nd", "share": 25}, "added_cations_1e14_per_cm2": {"Nd": 1.81, "Zr": 5.44}, "method": "Learned potentials made this structure. NEP89 quenched the two films, and PET-MAD relaxed them, and then, with every mass set to 25 u, melted the middle of the stack at 5000 K, held it at 3200 K for 4.5 ps, cooled it to 1400 K in 9 ps and then to 100 K, and relaxed it. r²SCAN in our DFT code at 500 eV (PAW, Γ point, dipole correction) then relaxed it for up to 12 steps, towards 0.12 eV/Å. Atoms tagged 0 stayed where the potentials put them, and those tagged 2 moved as one body. The undoped stacks' and crystalline oxides' values were calculated beforehand in our DFT code, with the same PAW files. A threshold shift is the vacuum step of a blank, which is the same stack with a layer of HfO₂, less this stack's. The learned potential is poor for open 4f shells, so it melted La in place of Nd, and only the DFT relaxation tells the two apart. There Nd is trivalent, with its 4f electrons held in the core, so their levels are left out of the gap.", "check_against_measurements": "This method missed its check: for six elements, differences between mean shifts were 0.32 V off, where 0.25 was allowed and predicting no change gives 0.44. That supports a large change's direction, and not its size. The other quantities are unchecked. No measured shift was compared for Nd. No measured shift was compared for Zr.", "limits": "There is no silicon channel, gate metal or fixed charge, and the layer was put at the interface by hand. The potentials have no explicit long-range electrostatics. PET-MAD's energies favour large dipoles more than r²SCAN's do, so it probably exaggerates differences between layers. The slab's free faces can set its gap. The melt's height is fixed by an assumed volume for each oxide, which the added thickness mostly repeats.", "note": "This is one small glass. Its step scatters from glass to glass by 0.6 to 1.2 V, depending on the layer, so only the mean of many is a prediction. A state's shares are as our DFT code divides it among the atoms, and another division would give other shares.", "caution": "Some of these results are doubtful; see the notes after them.", "zero_of_the_shifts": "The blank only adds HfO₂ to HfO₂, which should shift nothing, yet its vacuum step lies 0.26 ± 0.05 V from that of the stack with no layer, for an unknown cause. So the zero of these shifts is unsure by about that much, and those from the blank were mostly more negative than the measured ones. This layer's mean shift is negative from the blank and positive from the stack with no layer, so the calculation doesn't show which way it moves a threshold.", "threshold_shift_of_all_cells_V": {"mean": -0.208, "standard_error": 0.073, "cells": 128, "mean_from_the_stack_with_no_layer": 0.056}, "r2SCAN": {"vacuum_step_hafnia_less_silica_eV": -0.534, "slab_gap_eV": 3.543, "highest_filled_state_shares": {"O": 0.95, "Si": 0.0, "Hf": 0.04, "Zr": 0.0, "Nd": 0.0}, "lowest_empty_state_shares": {"O": 0.3, "Si": 0.03, "Hf": 0.0, "Zr": 0.66, "Nd": 0.0}, "threshold_shift_V": -0.568, "largest_force_left_eV_per_angstrom": 0.106, "dopants": {"Nd": {"effective_coordination_number": 5.46, "oxygen_bond_angstrom": 2.449, "share_of_its_oxygens_on_Si": 0.23, "share_of_its_oxygens_on_Hf": 0.85}, "Zr": {"effective_coordination_number": 4.98, "oxygen_bond_angstrom": 2.072, "share_of_its_oxygens_on_Si": 0.5, "share_of_its_oxygens_on_Hf": 0.46}}, "Si_O_Si_bridges": 40, "oxygens_on_one_Si": 16, "O_O_bonds": 0}, "structure_from_the_learned_potentials": {"cell_angstrom": [10.5, 10.5, 29.0], "elements": "O Si O Si O O Si Si O Si O Si O O O O Si O O O O Si Si O O O Si O O O O O Si O O O O Si O O O O Si O O Si Si Si O O O Si O O Si O O O O O O Si Si O O O O O Si Si Si Si O O O O O Hf O Hf O Hf O O O O Hf O O O Hf O O O Hf Hf O O O O O Hf O O O Hf O O O O O Hf Hf Hf Hf Hf Hf O O Hf O O O O Hf Hf O Hf O O Hf O Hf O O O O Hf Hf Hf O O O O O O O Zr O Zr Zr Nd O O O O O O O O O Nd Zr Zr O O Zr", "tags": "11000111100000111010100001100110101010001001010000001100100111111111110012121112111122121221121111122122122212211212212221221212222211112212121111111111111111111111111", "positions_angstrom": [[5.825, 7.928, 12.217], [4.961, 4.5, 11.432], [5.775, 4.204, 5.434], [0.482, 7.724, 6.077], [7.397, 4.171, 7.444], [2.649, 3.395, 9.774], [7.161, 0.021, 11.368], [2.066, 9.16, 12.263], [5.566, 5.769, 10.603], [7.151, 4.893, 5.997], [1.87, 5.605, 8.312], [2.647, 4.184, 8.323], [4.549, 8.046, 6.335], [10.038, 4.964, 7.308], [7.34, 2.711, 9.539], [3.265, 6.596, 10.061], [4.809, 6.909, 9.661], [0.224, 9.252, 5.533], [7.535, 7.804, 9.952], [6.677, 8.81, 7.448], [4.911, 3.053, 10.694], [1.114, 0.074, 5.985], [10.056, 5.0, 5.677], [2.691, 8.866, 8.238], [0.391, 0.531, 7.353], [5.693, 5.6, 15.142], [3.544, 2.124, 10.5], [0.072, 7.45, 7.652], [1.223, 1.496, 5.204], [0.092, 6.016, 9.939], [7.998, 1.357, 11.659], [8.544, 4.627, 5.173], [3.391, 9.587, 9.551], [0.797, 4.043, 5.197], [7.101, 3.275, 15.298], [3.434, 2.932, 5.488], [6.996, 10.287, 9.764], [5.918, 7.465, 6.966], [4.088, 4.281, 7.587], [10.306, 6.548, 5.195], [1.423, 7.618, 12.336], [8.363, 1.619, 7.538], [0.286, 5.98, 8.333], [9.276, 3.588, 11.138], [2.669, 10.062, 6.039], [9.882, 5.269, 16.568], [9.507, 0.617, 8.161], [7.537, 9.067, 8.793], [5.611, 6.534, 8.258], [2.092, 7.518, 6.025], [8.942, 9.605, 8.266], [4.738, 3.371, 6.391], [5.802, 4.407, 12.834], [9.689, 1.342, 9.63], [7.131, 2.637, 7.928], [1.788, 3.089, 7.45], [7.956, 6.621, 12.654], [5.706, 2.26, 7.161], [6.842, 6.506, 6.029], [7.988, 9.229, 12.048], [4.731, 8.592, 9.756], [8.618, 2.275, 10.452], [5.145, 9.24, 12.94], [5.713, 0.03, 12.094], [3.041, 1.667, 11.935], [2.252, 9.398, 10.676], [7.654, 1.712, 17.347], [3.73, 0.729, 9.557], [10.075, 3.744, 12.56], [7.36, 7.722, 11.616], [1.808, 2.898, 5.813], [3.081, 8.616, 6.673], [9.168, 0.299, 20.031], [2.005, 9.02, 23.823], [9.154, 5.255, 20.224], [5.505, 9.018, 23.819], [1.461, 8.049, 19.197], [5.138, 8.624, 18.906], [3.884, 10.159, 18.172], [3.756, 2.621, 23.385], [9.426, 8.105, 19.815], [5.915, 2.841, 16.995], [3.141, 3.141, 14.479], [5.459, 10.399, 20.196], [3.758, 4.09, 21.994], [7.257, 4.089, 22.003], [8.88, 2.241, 15.686], [2.014, 6.577, 23.768], [5.574, 9.418, 14.49], [0.255, 4.093, 22.007], [7.254, 2.616, 23.39], [0.898, 5.566, 16.093], [2.797, 2.86, 19.224], [9.004, 6.576, 23.775], [3.7, 4.802, 19.24], [0.289, 9.639, 19.222], [8.98, 3.53, 13.754], [6.998, 9.593, 18.413], [6.629, 7.039, 18.914], [2.009, 3.769, 23.815], [7.259, 1.364, 21.804], [8.272, 8.013, 18.142], [3.763, 6.618, 21.809], [0.247, 1.367, 21.809], [8.278, 2.796, 19.646], [5.508, 5.208, 22.291], [0.253, 9.339, 22.009], [7.258, 6.617, 21.812], [9.676, 3.692, 16.907], [3.754, 9.338, 22.003], [9.003, 3.768, 23.823], [5.68, 6.254, 17.148], [4.275, 10.057, 16.098], [3.756, 7.87, 23.396], [0.405, 10.292, 15.992], [0.255, 7.872, 23.403], [9.005, 5.208, 22.299], [1.883, 0.264, 20.157], [5.506, 1.324, 23.755], [7.255, 7.869, 23.399], [3.754, 1.364, 21.803], [6.984, 4.67, 17.683], [7.257, 9.336, 22.005], [5.506, 6.574, 23.769], [0.279, 6.564, 19.681], [0.254, 2.62, 23.393], [5.461, 4.753, 20.2], [5.506, 10.452, 22.286], [0.257, 6.619, 21.817], [9.003, 9.02, 23.827], [2.003, 10.456, 22.292], [5.502, 3.766, 23.816], [7.401, 4.559, 19.609], [9.631, 6.227, 17.878], [5.562, 2.16, 18.922], [4.17, 6.699, 18.664], [2.003, 1.328, 23.76], [9.003, 10.456, 22.293], [7.278, 0.977, 19.345], [2.008, 5.209, 22.293], [2.427, 10.368, 15.49], [9.001, 1.326, 23.766], [5.003, 8.285, 16.925], [2.732, 6.33, 14.377], [1.237, 10.257, 13.044], [9.069, 5.777, 15.186], [8.902, 0.208, 15.356], [3.716, 1.146, 19.607], [1.841, 5.243, 20.058], [7.403, 4.94, 14.104], [0.768, 6.592, 14.387], [0.194, 2.413, 19.557], [0.365, 5.205, 12.702], [0.387, 1.696, 15.179], [3.56, 9.076, 12.9], [0.698, 2.641, 12.604], [3.466, 4.909, 12.06], [4.466, 4.434, 17.356], [0.063, 8.388, 14.905], [0.564, 0.716, 17.858], [7.403, 7.392, 16.411], [8.153, 8.659, 14.693], [1.72, 6.009, 11.149], [3.953, 4.834, 14.146], [9.849, 9.104, 17.403], [4.939, 1.367, 16.15], [1.945, 1.626, 13.694]]}, "structure_after_r2SCAN": {"cell_angstrom": [10.5, 10.5, 29.0], "elements": "O Si O Si O O Si Si O Si O Si O O O O Si O O O O Si Si O O O Si O O O O O Si O O O O Si O O O O Si O O Si Si Si O O O Si O O Si O O O O O O Si Si O O O O O Si Si Si Si O O O O O Hf O Hf O Hf O O O O Hf O O O Hf O O O Hf Hf O O O O O Hf O O O Hf O O O O O Hf Hf Hf Hf Hf Hf O O Hf O O O O Hf Hf O Hf O O Hf O Hf O O O O Hf Hf Hf O O O O O O O Zr O Zr Zr Nd O O O O O O O O O Nd Zr Zr O O Zr", "tags": "11000111100000111010100001100110101010001001010000001100100111111111110012121112111122121221121111122122122212211212212221221212222211112212121111111111111111111111111", "positions_angstrom": [[5.809, 7.926, 12.1], [5.0, 4.487, 11.364], [5.775, 4.204, 5.434], [0.482, 7.724, 6.077], [7.397, 4.171, 7.444], [2.649, 3.391, 9.76], [7.144, 0.052, 11.328], [2.088, 9.166, 12.227], [5.59, 5.777, 10.564], [7.151, 4.893, 5.997], [1.87, 5.605, 8.312], [2.647, 4.184, 8.323], [4.549, 8.046, 6.335], [10.038, 4.964, 7.308], [7.35, 2.72, 9.53], [3.286, 6.623, 10.024], [4.827, 6.93, 9.652], [0.224, 9.252, 5.533], [7.557, 7.801, 9.912], [6.677, 8.81, 7.448], [4.938, 3.061, 10.586], [1.114, 0.074, 5.985], [10.056, 5.0, 5.677], [2.691, 8.866, 8.238], [0.391, 0.531, 7.353], [5.782, 5.652, 14.951], [3.582, 2.118, 10.433], [0.072, 7.45, 7.652], [1.223, 1.496, 5.204], [0.096, 6.008, 9.932], [7.989, 1.378, 11.64], [8.544, 4.627, 5.173], [3.423, 9.608, 9.516], [0.797, 4.043, 5.197], [7.146, 3.279, 15.124], [3.434, 2.932, 5.488], [7.001, 10.306, 9.729], [5.918, 7.465, 6.966], [4.088, 4.281, 7.587], [10.306, 6.548, 5.195], [1.472, 7.615, 12.266], [8.363, 1.619, 7.538], [0.286, 5.98, 8.333], [9.309, 3.603, 11.069], [2.669, 10.062, 6.039], [9.953, 5.247, 16.417], [9.507, 0.617, 8.161], [7.537, 9.067, 8.793], [5.611, 6.534, 8.258], [2.092, 7.518, 6.025], [8.942, 9.605, 8.266], [4.738, 3.371, 6.391], [5.867, 4.364, 12.734], [9.696, 1.333, 9.627], [7.131, 2.637, 7.928], [1.788, 3.089, 7.45], [7.986, 6.668, 12.599], [5.706, 2.26, 7.161], [6.842, 6.506, 6.029], [7.958, 9.253, 12.01], [4.758, 8.613, 9.708], [8.631, 2.281, 10.433], [5.164, 9.24, 12.849], [5.675, 0.042, 11.994], [3.127, 1.619, 11.863], [2.307, 9.433, 10.653], [7.696, 1.705, 17.137], [3.756, 0.744, 9.462], [10.159, 3.727, 12.466], [7.36, 7.736, 11.562], [1.808, 2.898, 5.813], [3.081, 8.616, 6.673], [9.23, 0.309, 19.784], [2.068, 9.032, 23.561], [9.214, 5.26, 19.969], [5.568, 9.03, 23.557], [1.509, 8.053, 18.912], [5.2, 8.647, 18.681], [3.943, 10.185, 17.938], [3.819, 2.632, 23.123], [9.497, 8.122, 19.6], [5.951, 2.847, 16.788], [3.182, 3.13, 14.375], [5.511, 10.414, 19.947], [3.821, 4.102, 21.732], [7.32, 4.101, 21.741], [8.93, 2.243, 15.516], [2.077, 6.589, 23.506], [5.71, 9.406, 14.357], [0.318, 4.105, 21.745], [7.318, 2.628, 23.128], [0.986, 5.554, 15.998], [2.831, 2.87, 18.964], [9.068, 6.588, 23.513], [3.749, 4.815, 18.986], [0.344, 9.641, 18.99], [9.067, 3.509, 13.651], [7.055, 9.609, 18.179], [6.676, 7.078, 18.705], [2.072, 3.781, 23.553], [7.322, 1.376, 21.542], [8.325, 8.025, 17.949], [3.826, 6.63, 21.547], [0.31, 1.379, 21.547], [8.366, 2.789, 19.4], [5.571, 5.219, 22.029], [0.316, 9.35, 21.748], [7.321, 6.628, 21.551], [9.746, 3.678, 16.765], [3.817, 9.35, 21.741], [9.066, 3.779, 23.561], [5.748, 6.276, 16.955], [4.321, 10.063, 15.905], [3.82, 7.881, 23.134], [0.436, 10.3, 15.772], [0.318, 7.884, 23.141], [9.068, 5.22, 22.037], [1.935, 0.282, 19.891], [5.569, 1.336, 23.493], [7.318, 7.88, 23.137], [3.817, 1.375, 21.542], [7.034, 4.677, 17.468], [7.32, 9.348, 21.743], [5.57, 6.586, 23.507], [0.344, 6.571, 19.442], [0.317, 2.632, 23.131], [5.513, 4.765, 19.931], [5.569, 10.464, 22.024], [0.32, 6.631, 21.556], [9.066, 9.031, 23.565], [2.067, 10.467, 22.03], [5.566, 3.778, 23.554], [7.47, 4.533, 19.387], [9.662, 6.246, 17.674], [5.621, 2.185, 18.705], [4.232, 6.7, 18.43], [2.066, 1.34, 23.498], [9.066, 10.468, 22.031], [7.34, 0.984, 19.114], [2.071, 5.221, 22.031], [2.476, 10.421, 15.314], [9.064, 1.337, 23.504], [5.064, 8.297, 16.714], [2.797, 6.326, 14.283], [1.212, 10.255, 12.969], [9.176, 5.749, 15.025], [8.95, 0.222, 15.132], [3.763, 1.175, 19.365], [1.904, 5.26, 19.804], [7.465, 4.949, 13.987], [0.818, 6.578, 14.29], [0.255, 2.376, 19.315], [0.418, 5.194, 12.631], [0.429, 1.72, 15.005], [3.576, 9.094, 12.901], [0.8, 2.648, 12.431], [3.511, 4.888, 12.0], [4.509, 4.447, 17.07], [0.088, 8.366, 14.743], [0.58, 0.748, 17.628], [7.475, 7.395, 16.207], [8.211, 8.681, 14.538], [1.765, 5.992, 11.102], [4.01, 4.828, 14.095], [9.88, 9.126, 17.182], [5.022, 1.353, 15.925], [2.003, 1.631, 13.603]]}, "notes_on_the_results": {"known_limit": "Where our DFT code holds a lanthanide's 4f shell in the core, it uses pslibrary's PAW files with an added f projector. That projector was set by agreement with VASP, so a repeat in VASP isn't wholly independent. "}, "run_times": ["melt and quench of 2 cells with the learned potential PET-MAD, 64 runs (167 atoms): 2,151 to 5,577 s each on 4 vCPUs (AMD EPYC, Intel Xeon).", "r²SCAN relaxation in our DFT code, 128 runs (167 atoms): 138 to 775 s each on 16 vCPUs (AMD EPYC, Intel Xeon).", "HSE06 single point in our DFT code, 4 runs (167 atoms): 468 to 963 s each on 16 vCPUs (AMD EPYC, Intel Xeon)."]}